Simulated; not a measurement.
{"formula": "Ti6InBi", "space_group": "Amm2", "property": "electric field gradients and quadrupole couplings", "method": {"name": "r²SCAN", "program": "dft", "known_error": "In our tests on 74 crystals, none a known magnet or with a U, 83 quadrupole couplings lay typically 10% from the measured ones, but small ones can be far off, and in four salts with nearly degenerate d orbitals Fe's Mössbauer splittings were mostly 1.6 to 3 times too large."}, "notes": ["The gradients are for atoms at rest. Vzz is the tensor's principal value of largest size. A coupling is the size of eQVzz/h, for the isotope's tabulated quadrupole moment Q (Stone, IAEA, INDC(NDS)-0833, 2021, and for Bi arXiv:2503.19488). A site's number counts its element's sites in the structure's order. The gradients are calculated with harder PAW data than usual, which can change the gradients at elements other than Bi by about a tenth.", "Spin–orbit coupling is left out, which can move the gradients at and beside In and Bi. In our tests it moved some heavy elements' by next to nothing, and Bi's in Bi₂Se₃ by over half.", "The gradients are those of the magnetic state, whose order, uneven filling of the orbitals or slight distortion can give a site a gradient or an asymmetry that the structure's symmetry forbids. Where it makes a site's atoms differ, the largest is given. An NQR line leaves out the hyperfine field of that order, which would split it.", "The remaining notes are on the crystal's structure and ground state.", "r²SCAN can give a metal moments that are too large, or that the real one lacks, and can choose the wrong order."], "caution": "Some of these results are doubtful; see the notes after them.", "values": {"sites": {"Ti1": {"Vzz_1e21_V_per_m2": -0.67, "asymmetry": 0.11, "isotope": "49Ti", "quadrupole_coupling_size_MHz": 4.01, "highest_NQR_line_MHz": 0.859}, "Ti2": {"Vzz_1e21_V_per_m2": 3.38, "asymmetry": 0.06, "isotope": "49Ti", "quadrupole_coupling_size_MHz": 20.2, "highest_NQR_line_MHz": 4.33}, "Ti3": {"Vzz_1e21_V_per_m2": -1.93, "asymmetry": 0.75, "isotope": "49Ti", "quadrupole_coupling_size_MHz": 11.5, "highest_NQR_line_MHz": 2.32}, "Ti4": {"Vzz_1e21_V_per_m2": 4.72, "asymmetry": 0.5, "isotope": "49Ti", "quadrupole_coupling_size_MHz": 28.2, "highest_NQR_line_MHz": 5.88}, "In": {"Vzz_1e21_V_per_m2": 1.83, "asymmetry": 0.79, "isotope": "115In", "quadrupole_coupling_size_MHz": 34.2, "highest_NQR_line_MHz": 5.4}, "Bi": {"Vzz_1e21_V_per_m2": 7.15, "asymmetry": 0.05, "Vzz_axis": "along b (towards a neighbouring Ti)", "isotope": "209Bi", "quadrupole_coupling_size_MHz": 72.9, "highest_NQR_line_MHz": 12.2}}}, "structure": {"cell": {"a": 4.773, "b": 6.231, "c": 9.963}, "sites": [["Ti", "2a", 0, 0, 0], ["Ti", "2b", 0.5, 0, 0.2654], ["Ti", "4d", 0, 0.2572, 0.2222], ["Ti", "4e", 0.5, 0.2624, 0.0423], ["In", "2a", 0, 0, 0.4633], ["Bi", "2b", 0.5, 0, 0.8012]], "relaxed_in": "r²SCAN", "starting_structure": "a calculated one from the Alexandria database"}, "ground_state": {"method": "r²SCAN", "program": "dft", "energy_above_hull_meV_per_atom": 9, "magnetic_order": "antiferromagnetic"}, "notes_on_the_results": {"notes": ["By Löwdin's projections, Bi's p orbital along the axis of Vzz holds 1.28 electrons, and the two across it 1.30 each on average. These counts move charge from anions to cations, so they compare only between sites with like neighbours, and to about 0.03 electron. In our tests an imbalance of under 0.2 electron followed the gradient poorly.", "At Ti1, Ti2, Ti3, Ti4 and In, a coarser mesh of k-points may change the gradient by up to a quarter, or by 0.04 × 10²¹ V/m² where it is small.", "The remaining notes are on the crystal's structure and ground state.", "The crystal's relaxation moved far from the starting structure.", "The crystal lies 9 meV per atom above another structure of this formula, one from OQMD in space group Pm-3."]}, "run_times": {"this_property": ["r²SCAN single point with electric field gradients, 2 runs (16 atoms, spin-polarised, 800 eV cutoff): 4.2 min (320 k-points) and 5.6 min (640 k-points) on 16 vCPUs.", "r²SCAN single point (16 atoms, 300 k-points, spin-polarised): 4.2 min on 16 vCPUs (AMD EPYC).", "Together these used 3.8 vCPU-hours."]}}